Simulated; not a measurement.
{"formula": "Na2In2GeS6", "space_group": "Cc", "property": "the gap, split-off energies, and Rashba and valley splittings of an insulator", "method": {"name": "a study of the band edges with spin–orbit coupling, starting from the crystal as relaxed in r²SCAN+rVV10", "program": "dft", "settings": {"functional": "r2SCAN"}, "run_in": "r²SCAN with spin–orbit coupling", "as_run": ["The DFT code calculated the crystal again in r²SCAN with spin–orbit coupling, self-consistently and with no atom moved."], "in_general": "The DFT code finds the band edges self-consistently with spin–orbit coupling, on the ground state's structure. A Rashba or other linear coefficient is half the slope at which the spins' branches part, from where time reversal joins them. In r²SCAN, split-off energies lie typically 5% under the measurements in Carrier and Wei (arXiv:cond-mat/0403409). One giant Rashba splitting matches Sakano's photoemission (arXiv:1205.3005). The gaps are too narrow. The DFT code gives the levels and spins. Our own scripts take their differences and slopes, and take the crystal field out of a split-off energy by Hopfield's model."}, "notes": ["The DFT code calculated the crystal again in r²SCAN with spin–orbit coupling, self-consistently and with no atom moved."], "values": {"band_gap_with_spin–orbit_coupling_in_r²SCAN_in_eV": 2.74, "split-off_energy_of_the_valence_edge_in_r²SCAN_in_eV": null, "spin_splitting_at_the_valence_edge_in_r²SCAN_in_meV": 6, "linear_coefficient_of_the_valence_edge's_spin_splitting_in_r²SCAN_in_eV_Å": 0.12, "share_of_Rashba's_pattern_in_the_valence_edge's_spins_in_r²SCAN_in_%": 81, "share_of_the_valence_edge's_spins_on_one_axis_in_r²SCAN_in_%": 89, "overall_share_of_the_valence_edge's_spins_on_one_axis_in_r²SCAN_in_%": 87, "split-off_energy_of_the_conduction_edge_in_r²SCAN_in_eV": null, "spin_splitting_at_the_conduction_edge_in_r²SCAN_in_meV": 0, "linear_coefficient_of_the_conduction_edge's_spin_splitting_in_r²SCAN_in_eV_Å": 0.01, "share_of_Rashba's_pattern_in_the_conduction_edge's_spins_in_r²SCAN_in_%": 0, "share_of_the_conduction_edge's_spins_on_one_axis_in_r²SCAN_in_%": null, "overall_share_of_the_conduction_edge's_spins_on_one_axis_in_r²SCAN_in_%": null, "valley_splitting_of_the_valence_edge_in_r²SCAN_in_meV": 0}, "structure": {"cell": {"a": 12.164, "b": 7.771, "c": 12.294, "beta": 109.05}, "sites": [["Na", "4a", 0, 0.0754, 0], ["Na", "4a", 0.2203, 0.3023, 0.6684], ["In", "4a", 0.0396, 0.4184, 0.3131], ["In", "4a", 0.3543, 0.0649, 0.0073], ["Ge", "4a", 0.2927, 0.2241, 0.2538], ["S", "4a", 0.02, 0.2758, 0.4832], ["S", "4a", 0.2156, 0.0022, 0.8099], ["S", "4a", 0.2173, 0.2526, 0.0655], ["S", "4a", 0.251, 0.4558, 0.3399], ["S", "4a", 0.4169, 0.1965, 0.626], ["S", "4a", 0.4843, 0.2294, 0.3021]], "relaxed_in": "r²SCAN+rVV10", "starting_structure": "a measured one from the Crystallography Open Database"}, "notes_on_the_results": {"notes": ["Band gap with the coupling: 2.74 eV, indirect, from a point near k = (0, 0.11, 0) to Γ, against 2.75 eV without it. At the conduction edge's k-point the direct gap is only 2.9 meV wider. Here k is in the reciprocal axes of the conventional cell.", "Without the coupling, neither edge is a threefold level that lies clear of the other bands, so no split-off energy is given.", "Spins at the valence edge: the band's two branches lie 6.5 meV apart. The edge lies 0.090 Å⁻¹ from Γ, where time reversal makes them meet, and 2.9 meV higher than the band there. Near Γ they part by 2αk, with a linear coefficient α of 0.12 eV Å along [2 0 −1], under 0.05 along [0 1 0], and next to nothing at right angles to both. The edge was found in a direction in which α is under 0.05 eV Å. The spins mix Rashba's pattern with Dresselhaus's. Their component along any one axis makes up at most 89% of their squared length, with each direction of k weighted by its splitting squared. Rashba's pattern makes up 81% of the spins' squared length, with the same weights.", "Spins at the conduction edge: the band's two branches lie within 1 meV of each other. Near Γ they have no splitting that is linear in k, or one with a coefficient under 0.05 eV Å. The fit gives about 0.009, which is too small for this tool to resolve."]}, "run_times": {"this_calculation": ["r²SCAN single point (22 atoms, 24 k-points): 22 s on 4 vCPUs (AMD EPYC).", "r²SCAN single point (22 atoms, 75 k-points): 23 s on 16 vCPUs (AMD EPYC).", "r²SCAN single point with band energies (22 atoms, 24 k-points, bands at 54 k-points): 17 s on 16 vCPUs (AMD EPYC).", "r²SCAN single point with band energies (22 atoms, 24 k-points, bands at 5 k-points): 23 s on 4 vCPUs (AMD EPYC).", "r²SCAN+SOC single point with band energies (22 atoms, 24 k-points, with a search for the band edges over many further k-points): 94 s on 16 vCPUs (AMD EPYC).", "Together these used 39 vCPU-minutes."]}}